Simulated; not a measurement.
{"formula": "Ba3BeZr6Cl18", "space_group": "R-3c", "property": "refractive index and optical absorption", "method": {"name": "r²SCAN+rVV10 by independent particles, moved to HSE06's gap, without excitons, local fields, phonons or spin–orbit coupling", "program": "dft", "known_error": "In our tests on 54 crystals with direct gaps over 1.2 eV, it missed the refractive index measured below the gap by 3% on average, while Abbe numbers were about a quarter too high, and absorption near the edge was often only half the measured."}, "notes": ["The onsets share the error of HSE06's gap. In our tests on 150 semiconductors to which it gave 1 to 4 eV, HSE06 missed the measured gap by 0.3 eV on average, and was up to about 1 eV too narrow in ionic ones.", "The remaining notes are on the crystal's structure and ground state.", "The gap of a halide in r²SCAN+rVV10 is typically 25 to 35% too narrow, by our tests."], "values": {"refractive_index_at_long_wavelengths": 2.3, "electronic_permittivity": 5.28, "refractive_index_at_589_nm": 2.42, "refractive_index_at_589_nm_by_polarisation": {"across c": 2.41, "along c": 2.44}, "birefringence_at_long_wavelengths": 0.034, "birefringence_at_589_nm": 0.027, "abbe_number": null, "onset_of_direct_absorption_at_1_per_μm_eV": 1.73, "onset_above_band_gap_eV": 0.04, "onset_of_direct_absorption_at_10_per_μm_eV": 1.91, "direct_absorption_at_589_nm_per_μm": 0, "efficiency_of_an_ideal_solar_cell_0.5_μm_thick_by_direct_absorption_percent": 15.7}, "structure": {"cell": {"a": 9.693, "c": 52.185}, "sites": [["Ba", "6a", 0, 0, 0.25], ["Ba", "12c", 0, 0, 0.1113], ["Be", "6b", 0, 0, 0], ["Zr", "36f", 0.0164, 0.2053, 0.4746], ["Cl", "36f", 0.0173, 0.2174, 0.5578], ["Cl", "36f", 0.0256, 0.4456, 0.4473], ["Cl", "36f", 0.0979, 0.528, 0.8323]], "relaxed_in": "r²SCAN+rVV10", "starting_structure": "a calculated one from the Materials Project"}, "ground_state": {"method": "r²SCAN+rVV10", "program": "dft", "energy_above_hull_meV_per_atom": 5, "magnetic_order": "none"}, "notes_on_the_results": {"notes": ["Every transition is moved up by 0.49 eV, which makes the least direct gap 1.71 eV, as in HSE06. The band gap in HSE06 is 1.69 eV, and without phonons nothing is absorbed between the two.", "The transition across r²SCAN+rVV10's least direct gap, at Γ, is forbidden or nearly so: its Kane energy 2|p|²/m is under 0.01 eV. The first transition at that point whose mean Kane energy is 1 eV or more lies 1.03 eV higher.", "The polarisations' onsets lie close together: their spread, from where one reaches 1 per μm to where all do, is 0.03 eV.", "Up to 9 eV, the mean ε₂, smoothed by 0.1 eV, has 7 peaks, of which the lowest in energy and the most prominent are 1.7 at 1.9 eV, 11 at 2.9 eV, 4.9 at 3.6 eV and 2.7 at 5.3 eV.", "The mean index rises by 0.4777 from 656 to 486 nm, for an Abbe number of 3.0, which doesn't count, since the crystal absorbs at or near those wavelengths.", "Sunlight (AM1.5G) offers 22.8 mA/cm² above the band gap of 1.69 eV, of which a film 500 nm thick on a mirror, with no reflection at its front, absorbs 12.4. With only the radiative loss of a perfect absorber with that gap, a film's efficiency would be 15.7%."]}, "run_times": {"this_property": ["HSE06 single point with band energies (56 atoms, 4 k-points, bands at 2 k-points): 30 s on 32 vCPUs (AMD EPYC).", "r²SCAN+rVV10 single point with independent-particle optics (56 atoms, 16 k-points, 575 bands, k·p interpolation between the k-points): 63 s on 16 vCPUs (AMD EPYC).", "r²SCAN+rVV10 single point with independent-particle optics (56 atoms, 16 k-points, 1 k-point for the optics, 172 empty bands): 51 s on 16 vCPUs (AMD EPYC).", "Together these used 46 vCPU-minutes."]}}